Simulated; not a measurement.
{"series": "Responses to fields and strains: AlN with 6 X on cation sites and 6 La on cation sites, in a cell of 48 formula units, stress-free", "what_changes": "the element X", "about": "These values are gathered from the members' own records, and the series may have further members that aren't given here. A pair of members is compared in the methods that have both. The methods disagree on it if two put it in opposite orders, each by more than any stated margin, and it's otherwise too close to tell if one is within that margin. Signs are counted likewise. A percentage is null where the mean size is within the margin. Agreement between methods doesn't show that they're right.", "quantities": [{"quantity": "the wurtzite phase's static permittivity along c", "methods_and_checks": ["DFT, for one domain at 0 K, from structures that the learned potential PET-MAD proposed. Each functional has its own relaxations. Against measurements, the static permittivity of stress-free cells in r²SCAN+rVV10 had errors of −35 to +15% (9 values) in AlN and its alloys."], "members": [{"member": "B", "r²SCAN+rVV10": 13.73, "r²SCAN": 13.81, "PBEsol": 14.69, "LDA": 14.4, "HSE06": 13.49}, {"member": "In", "r²SCAN+rVV10": 13.16, "r²SCAN": 13.23, "PBEsol": 14.01, "LDA": 13.67, "HSE06": 12.83}, {"member": "Ga", "r²SCAN+rVV10": 12.73, "r²SCAN": 12.74, "PBEsol": 13.61, "LDA": 13.36, "HSE06": 12.42}], "agreement": {"margin": 0.05, "all methods": {"on_each_member's_sign": {"agree": 3, "disagree": 0}, "on_each_pair's_order": {"agree": 3, "disagree": 0}}, "r²SCAN against r²SCAN+rVV10": {"on_each_member's_sign": {"agree": 3, "disagree": 0}, "on_each_pair's_order": {"agree": 3, "disagree": 0}, "mean_difference": 0.0533, "mean_absolute_difference_as_percent_of_the_mean_size": 0.4, "mean_absolute_difference_in_changes_between_members_as_percent_of_their_mean_size": 7.0}, "PBEsol against r²SCAN+rVV10": {"on_each_member's_sign": {"agree": 3, "disagree": 0}, "on_each_pair's_order": {"agree": 3, "disagree": 0}, "mean_difference": 0.897, "mean_absolute_difference_as_percent_of_the_mean_size": 6.8, "mean_absolute_difference_in_changes_between_members_as_percent_of_their_mean_size": 11.0}, "LDA against r²SCAN+rVV10": {"on_each_member's_sign": {"agree": 3, "disagree": 0}, "on_each_pair's_order": {"agree": 3, "disagree": 0}, "mean_difference": 0.603, "mean_absolute_difference_as_percent_of_the_mean_size": 4.6, "mean_absolute_difference_in_changes_between_members_as_percent_of_their_mean_size": 16.0}, "HSE06 against r²SCAN+rVV10": {"on_each_member's_sign": {"agree": 3, "disagree": 0}, "on_each_pair's_order": {"agree": 3, "disagree": 0}, "mean_difference": -0.293, "mean_absolute_difference_as_percent_of_the_mean_size": 2.2, "mean_absolute_difference_in_changes_between_members_as_percent_of_their_mean_size": 9.0}}}, {"quantity": "the wurtzite phase's e33, in C/m²", "methods_and_checks": ["DFT, for one domain at 0 K, from structures that the learned potential PET-MAD proposed. Each functional has its own relaxations. Against measurements, the constants e of stress-free cells in r²SCAN+rVV10 had errors of −13 to +24% (14 values) in AlN and its alloys."], "members": [{"member": "B", "r²SCAN+rVV10": 1.65, "r²SCAN": 1.6, "PBEsol": 1.72, "LDA": 1.8, "HSE06": 1.64}, {"member": "In", "r²SCAN+rVV10": 1.55, "r²SCAN": 1.5, "PBEsol": 1.61, "LDA": 1.67, "HSE06": 1.52}, {"member": "Ga", "r²SCAN+rVV10": 1.48, "r²SCAN": 1.41, "PBEsol": 1.56, "LDA": 1.64, "HSE06": 1.45}], "agreement": {"margin": 0.015, "all methods": {"on_each_member's_sign": {"agree": 3, "disagree": 0}, "on_each_pair's_order": {"agree": 3, "disagree": 0}}, "r²SCAN against r²SCAN+rVV10": {"on_each_member's_sign": {"agree": 3, "disagree": 0}, "on_each_pair's_order": {"agree": 3, "disagree": 0}, "mean_difference": -0.0567, "mean_absolute_difference_as_percent_of_the_mean_size": 3.6, "mean_absolute_difference_in_changes_between_members_as_percent_of_their_mean_size": 11.8}, "PBEsol against r²SCAN+rVV10": {"on_each_member's_sign": {"agree": 3, "disagree": 0}, "on_each_pair's_order": {"agree": 3, "disagree": 0}, "mean_difference": 0.07, "mean_absolute_difference_as_percent_of_the_mean_size": 4.5, "mean_absolute_difference_in_changes_between_members_as_percent_of_their_mean_size": 11.8}, "LDA against r²SCAN+rVV10": {"on_each_member's_sign": {"agree": 3, "disagree": 0}, "on_each_pair's_order": {"agree": 3, "disagree": 0}, "mean_difference": 0.143, "mean_absolute_difference_as_percent_of_the_mean_size": 9.2, "mean_absolute_difference_in_changes_between_members_as_percent_of_their_mean_size": 23.5}, "HSE06 against r²SCAN+rVV10": {"on_each_member's_sign": {"agree": 3, "disagree": 0}, "on_each_pair's_order": {"agree": 3, "disagree": 0}, "mean_difference": -0.0233, "mean_absolute_difference_as_percent_of_the_mean_size": 1.5, "mean_absolute_difference_in_changes_between_members_as_percent_of_their_mean_size": 11.8}}}, {"quantity": "the wurtzite phase's d33 with its plane clamped, in pm/V", "methods_and_checks": ["DFT, for one domain at 0 K, from structures that the learned potential PET-MAD proposed. Each functional has its own relaxations. Against measurements, the constants d of stress-free cells in r²SCAN+rVV10 had errors of −22 to +28% (9 values) in AlN and its alloys."], "members": [{"member": "B", "note": "Its own record lists a doubt. The wurtzite phase's softest strain has a modulus of 43 GPa in r²SCAN+rVV10, 50 GPa in r²SCAN, 39 GPa in PBEsol, 23 GPa in LDA and 53 GPa in HSE06, so the constants d that involve it are uncertain.", "r²SCAN+rVV10": 5.71, "r²SCAN": 5.59, "PBEsol": 6.45, "LDA": 6.42, "HSE06": 5.75}, {"member": "In", "r²SCAN+rVV10": 5.32, "r²SCAN": 5.17, "PBEsol": 5.9, "LDA": 5.85, "HSE06": 5.21}, {"member": "Ga", "r²SCAN+rVV10": 4.77, "r²SCAN": 4.57, "PBEsol": 5.45, "LDA": 5.47, "HSE06": 4.7}], "agreement": {"margin": 0.05, "all methods": {"on_each_member's_sign": {"agree": 3, "disagree": 0}, "on_each_pair's_order": {"agree": 3, "disagree": 0}}, "r²SCAN against r²SCAN+rVV10": {"on_each_member's_sign": {"agree": 3, "disagree": 0}, "on_each_pair's_order": {"agree": 3, "disagree": 0}, "mean_difference": -0.157, "mean_absolute_difference_as_percent_of_the_mean_size": 3.0, "mean_absolute_difference_in_changes_between_members_as_percent_of_their_mean_size": 8.5}, "PBEsol against r²SCAN+rVV10": {"on_each_member's_sign": {"agree": 3, "disagree": 0}, "on_each_pair's_order": {"agree": 3, "disagree": 0}, "mean_difference": 0.667, "mean_absolute_difference_as_percent_of_the_mean_size": 12.7, "mean_absolute_difference_in_changes_between_members_as_percent_of_their_mean_size": 17.0}, "LDA against r²SCAN+rVV10": {"on_each_member's_sign": {"agree": 3, "disagree": 0}, "on_each_pair's_order": {"agree": 3, "disagree": 0}, "mean_difference": 0.647, "mean_absolute_difference_as_percent_of_the_mean_size": 12.3, "mean_absolute_difference_in_changes_between_members_as_percent_of_their_mean_size": 19.1}, "HSE06 against r²SCAN+rVV10": {"on_each_member's_sign": {"agree": 3, "disagree": 0}, "on_each_pair's_order": {"agree": 3, "disagree": 0}, "mean_difference": -0.0467, "mean_absolute_difference_as_percent_of_the_mean_size": 1.4, "mean_absolute_difference_in_changes_between_members_as_percent_of_their_mean_size": 16.0}}}, {"quantity": "the wurtzite phase's thickness coupling kt², in %", "methods_and_checks": ["DFT, for one domain at 0 K, from structures that the learned potential PET-MAD proposed. Each functional has its own relaxations. Against measurements, the coupling of stress-free cells in r²SCAN+rVV10 had errors of −4 to +94% (7 values) in AlN and its alloys."], "members": [{"member": "B", "r²SCAN+rVV10": 7.2, "r²SCAN": 6.8, "PBEsol": 7.9, "LDA": 8.3, "HSE06": 7.3}, {"member": "In", "r²SCAN+rVV10": 6.6, "r²SCAN": 6.2, "PBEsol": 7.1, "LDA": 7.5, "HSE06": 6.5}, {"member": "Ga", "r²SCAN+rVV10": 5.9, "r²SCAN": 5.4, "PBEsol": 6.6, "LDA": 7.1, "HSE06": 5.8}], "agreement": {"margin": 0.15, "all methods": {"on_each_member's_sign": {"agree": 3, "disagree": 0}, "on_each_pair's_order": {"agree": 3, "disagree": 0}}, "r²SCAN against r²SCAN+rVV10": {"on_each_member's_sign": {"agree": 3, "disagree": 0}, "on_each_pair's_order": {"agree": 3, "disagree": 0}, "mean_difference": -0.433, "mean_absolute_difference_as_percent_of_the_mean_size": 6.6, "mean_absolute_difference_in_changes_between_members_as_percent_of_their_mean_size": 7.7}, "PBEsol against r²SCAN+rVV10": {"on_each_member's_sign": {"agree": 3, "disagree": 0}, "on_each_pair's_order": {"agree": 3, "disagree": 0}, "mean_difference": 0.633, "mean_absolute_difference_as_percent_of_the_mean_size": 9.6, "mean_absolute_difference_in_changes_between_members_as_percent_of_their_mean_size": 15.4}, "LDA against r²SCAN+rVV10": {"on_each_member's_sign": {"agree": 3, "disagree": 0}, "on_each_pair's_order": {"agree": 3, "disagree": 0}, "mean_difference": 1.07, "mean_absolute_difference_as_percent_of_the_mean_size": 16.2, "mean_absolute_difference_in_changes_between_members_as_percent_of_their_mean_size": 23.1}, "HSE06 against r²SCAN+rVV10": {"on_each_member's_sign": {"agree": 3, "disagree": 0}, "on_each_pair's_order": {"agree": 3, "disagree": 0}, "mean_difference": -0.0333, "mean_absolute_difference_as_percent_of_the_mean_size": 1.5, "mean_absolute_difference_in_changes_between_members_as_percent_of_their_mean_size": 15.4}}}, {"quantity": "the wurtzite phase's C33, in GPa", "methods_and_checks": ["DFT, for one domain at 0 K, from structures that the learned potential PET-MAD proposed. Each functional has its own relaxations. Against measurements, the stiffness of stress-free cells in r²SCAN+rVV10 had errors of −16 to +14% (19 values) in AlN and its alloys."], "members": [{"member": "B", "r²SCAN+rVV10": 289.0, "r²SCAN": 286.0, "PBEsol": 267.0, "LDA": 280.0, "HSE06": 286.0}, {"member": "In", "r²SCAN+rVV10": 292.0, "r²SCAN": 290.0, "PBEsol": 272.0, "LDA": 286.0, "HSE06": 292.0}, {"member": "Ga", "r²SCAN+rVV10": 309.0, "r²SCAN": 308.0, "PBEsol": 286.0, "LDA": 300.0, "HSE06": 308.0}], "agreement": {"margin": 1.5, "all methods": {"on_each_member's_sign": {"agree": 3, "disagree": 0}, "on_each_pair's_order": {"agree": 3, "disagree": 0}}, "r²SCAN against r²SCAN+rVV10": {"on_each_member's_sign": {"agree": 3, "disagree": 0}, "on_each_pair's_order": {"agree": 3, "disagree": 0}, "mean_difference": -2.0, "mean_absolute_difference_as_percent_of_the_mean_size": 0.7, "mean_absolute_difference_in_changes_between_members_as_percent_of_their_mean_size": 10.0}, "PBEsol against r²SCAN+rVV10": {"on_each_member's_sign": {"agree": 3, "disagree": 0}, "on_each_pair's_order": {"agree": 3, "disagree": 0}, "mean_difference": -21.7, "mean_absolute_difference_as_percent_of_the_mean_size": 7.3, "mean_absolute_difference_in_changes_between_members_as_percent_of_their_mean_size": 15.0}, "LDA against r²SCAN+rVV10": {"on_each_member's_sign": {"agree": 3, "disagree": 0}, "on_each_pair's_order": {"agree": 3, "disagree": 0}, "mean_difference": -8.0, "mean_absolute_difference_as_percent_of_the_mean_size": 2.7, "mean_absolute_difference_in_changes_between_members_as_percent_of_their_mean_size": 15.0}, "HSE06 against r²SCAN+rVV10": {"on_each_member's_sign": {"agree": 3, "disagree": 0}, "on_each_pair's_order": {"agree": 3, "disagree": 0}, "mean_difference": -1.33, "mean_absolute_difference_as_percent_of_the_mean_size": 0.4, "mean_absolute_difference_in_changes_between_members_as_percent_of_their_mean_size": 15.0}}}]}